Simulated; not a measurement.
{"series": "Ions by the loss of py from MCl2(py), in the gas", "what_changes": "the central atom, M", "about": "These values are gathered from the members' own records, and the series may have further members that aren't given here. A pair of members is compared in the methods that have both. The methods disagree on it if two put it in opposite orders, each by more than any stated margin, and it's otherwise too close to tell if one is within that margin. Signs are counted likewise. A percentage is null where the mean size is within the margin. Agreement between methods doesn't show that they're right.", "quantities": [{"quantity": "the threshold at 0 K of dissociative ionisation, in eV", "methods_and_checks": ["A threshold is the least energy that an electron has to bring for the parts at rest, with no barrier or resonance calculated, and a negative one means that the step gives out energy. Single points in PySCF, in a triple-zeta basis with diffuse functions (quadruple zeta for CCSD(T)), on ωB97X-D3(BJ) structures, with a shared spin–orbit shift and, unless the value is vertical, zero-point energy. A member may never have been made. Each ion has the lowest form that any start reached. Other isomers weren't searched for, and may lie lower. The check that follows covers only the members that are marked as within it. On 16 measured thresholds of dissociative ionisation (of halomethanes, three hydrides and three carbonyls), ωB97M-V is off by a mean of 0.25 eV (2.1%), which passes the limit of 3% that was set beforehand, as do its trends."], "members": [{"member": "e⁻ + CoCl2(py) → CoCl2⁺ + pyridine + 2 e⁻", "ωB97M-V": 12.12, "PBE0-D3(BJ)": 11.73, "r²SCAN-D4": 11.29, "B2GP-PLYP-D3(BJ)": 12.0}, {"member": "e⁻ + NiCl2(py) → NiCl2⁺ + pyridine + 2 e⁻", "note": "The methods disagree on the spin of NiCl2⁺: in CCSD(T) the quartet, at the neutral's structure, is 0.12 eV below the relaxed doublet that is given, in electronic energy. The methods disagree on the spin of NiCl2⁺: the quartet is lower in PBE0-D3(BJ) and r²SCAN-D4, by up to 0.57 eV. The relaxed NiCl2⁺ is taken as the doublet in every method. In ωB97M-V, NiCl2⁺ is a mixture of spins (⟨S²⟩ is 1.50, against 0.75 for a pure doublet), and no energy is corrected for that.", "ωB97M-V": 12.77, "PBE0-D3(BJ)": 12.65, "r²SCAN-D4": 12.72, "B2GP-PLYP-D3(BJ)": 12.93}, {"member": "e⁻ + ZnCl2(py) → ZnCl2⁺ + pyridine + 2 e⁻", "ωB97M-V": 12.83, "PBE0-D3(BJ)": 12.55, "r²SCAN-D4": 12.38, "B2GP-PLYP-D3(BJ)": 12.86}, {"member": "e⁻ + SiCl2(py) → SiCl2⁺ + pyridine + 2 e⁻", "ωB97M-V": 10.62, "PBE0-D3(BJ)": 10.56, "r²SCAN-D4": 10.41, "B2GP-PLYP-D3(BJ)": 10.58, "CCSD(T)": 10.67}, {"member": "e⁻ + GeCl2(py) → GeCl2⁺ + pyridine + 2 e⁻", "ωB97M-V": 11.09, "PBE0-D3(BJ)": 11.04, "r²SCAN-D4": 11.02, "B2GP-PLYP-D3(BJ)": 11.14}, {"member": "e⁻ + SnCl2(py) → SnCl2⁺ + pyridine + 2 e⁻", "ωB97M-V": 10.95, "PBE0-D3(BJ)": 10.86, "r²SCAN-D4": 10.86, "B2GP-PLYP-D3(BJ)": 11.05}], "agreement": {"margin": 0.05, "all methods": {"on_each_member's_sign": {"agree": 6, "disagree": 0}, "on_each_pair's_order": {"agree": 14, "disagree": 1}}, "PBE0-D3(BJ) against ωB97M-V": {"on_each_member's_sign": {"agree": 6, "disagree": 0}, "on_each_pair's_order": {"agree": 14, "disagree": 1}, "mean_difference": -0.165, "mean_absolute_difference_as_percent_of_the_mean_size": 1.4, "mean_absolute_difference_in_changes_between_members_as_percent_of_their_mean_size": 13.6}, "r²SCAN-D4 against ωB97M-V": {"on_each_member's_sign": {"agree": 6, "disagree": 0}, "on_each_pair's_order": {"agree": 14, "disagree": 1}, "mean_difference": -0.283, "mean_absolute_difference_as_percent_of_the_mean_size": 2.4, "mean_absolute_difference_in_changes_between_members_as_percent_of_their_mean_size": 29.4}, "B2GP-PLYP-D3(BJ) against ωB97M-V": {"on_each_member's_sign": {"agree": 6, "disagree": 0}, "on_each_pair's_order": {"agree": 14, "disagree": 1}, "mean_difference": 0.03, "mean_absolute_difference_as_percent_of_the_mean_size": 0.7, "mean_absolute_difference_in_changes_between_members_as_percent_of_their_mean_size": 10.5}}}, {"quantity": "the threshold at 0 K of dissociative attachment, with the electron on what remains, in eV", "methods_and_checks": ["A threshold is the least energy that an electron has to bring for the parts at rest, with no barrier or resonance calculated, and a negative one means that the step gives out energy. Single points in PySCF, in a triple-zeta basis with diffuse functions (quadruple zeta for CCSD(T)), on ωB97X-D3(BJ) structures, with a shared spin–orbit shift and, unless the value is vertical, zero-point energy. A member may never have been made. Each ion has the lowest form that any start reached. Other isomers weren't searched for, and may lie lower. Thresholds of attachment aren't checked against measurements."], "members": [{"member": "e⁻ + CoCl2(py) → CoCl2⁻ + pyridine", "note": "In the reference determinant of B2GP-PLYP-D3(BJ), CoCl2⁻ is a mixture of spins (⟨S²⟩ is 2.17, against 2.00 for a pure triplet), which makes B2GP-PLYP-D3(BJ) less sure.", "ωB97M-V": -1.24, "PBE0-D3(BJ)": -1.09, "r²SCAN-D4": -1.19, "B2GP-PLYP-D3(BJ)": -1.32}, {"member": "e⁻ + NiCl2(py) → NiCl2⁻ + pyridine", "ωB97M-V": -1.57, "PBE0-D3(BJ)": -1.44, "r²SCAN-D4": -1.26, "B2GP-PLYP-D3(BJ)": -1.93}, {"member": "e⁻ + ZnCl2(py) → ZnCl2⁻ + pyridine", "ωB97M-V": -0.01, "PBE0-D3(BJ)": -0.03, "r²SCAN-D4": -0.07, "B2GP-PLYP-D3(BJ)": 0.08}, {"member": "e⁻ + SiCl2(py) → SiCl2⁻ + pyridine", "ωB97M-V": -0.08, "PBE0-D3(BJ)": -0.2, "r²SCAN-D4": -0.27, "B2GP-PLYP-D3(BJ)": -0.09, "CCSD(T)": -0.12}, {"member": "e⁻ + GeCl2(py) → GeCl2⁻ + pyridine", "ωB97M-V": -0.46, "PBE0-D3(BJ)": -0.47, "r²SCAN-D4": -0.5, "B2GP-PLYP-D3(BJ)": -0.36}, {"member": "e⁻ + SnCl2(py) → SnCl2⁻ + pyridine", "ωB97M-V": -0.59, "PBE0-D3(BJ)": -0.6, "r²SCAN-D4": -0.62, "B2GP-PLYP-D3(BJ)": -0.49}], "agreement": {"margin": 0.05, "all methods": {"on_each_member's_sign": {"agree": 5, "disagree": 1}, "on_each_pair's_order": {"agree": 15, "disagree": 0}}, "PBE0-D3(BJ) against ωB97M-V": {"on_each_member's_sign": {"agree": 5, "disagree": 0, "too_close_to_tell": 1}, "on_each_pair's_order": {"agree": 15, "disagree": 0}, "mean_difference": 0.02, "mean_absolute_difference_as_percent_of_the_mean_size": 11.1, "mean_absolute_difference_in_changes_between_members_as_percent_of_their_mean_size": 15.8}, "r²SCAN-D4 against ωB97M-V": {"on_each_member's_sign": {"agree": 5, "disagree": 0, "too_close_to_tell": 1}, "on_each_pair's_order": {"agree": 15, "disagree": 0}, "mean_difference": 0.00667, "mean_absolute_difference_as_percent_of_the_mean_size": 17.2, "mean_absolute_difference_in_changes_between_members_as_percent_of_their_mean_size": 24.9}, "B2GP-PLYP-D3(BJ) against ωB97M-V": {"on_each_member's_sign": {"agree": 5, "disagree": 0, "too_close_to_tell": 1}, "on_each_pair's_order": {"agree": 15, "disagree": 0}, "mean_difference": -0.0267, "mean_absolute_difference_as_percent_of_the_mean_size": 18.7, "mean_absolute_difference_in_changes_between_members_as_percent_of_their_mean_size": 25.8}}}]}